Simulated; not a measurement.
{"formula": "Sr2Pd3Cu", "space_group": "P6_3/mmc", "property": "relaxed structure and formation energy", "method": {"name": "r²SCAN", "program": "dft", "known_error": "On alloys and other crystals with few anions or none in our tests, it missed measured formation enthalpies by 0.05 eV per atom and volumes by 1.5% on average. Its competing phases and elements may have used any of our builds. Put on one zero, their energies agreed within 0.13 meV per atom in nine of ten, but about one magnetic run in fifty ended in another state."}, "notes": ["A learned potential took the relaxation's first steps, and DFT finished it. No distortion of lower symmetry was looked for, except any that an order of spins or orbitals brings, so the crystal may be unstable against one.", "The hull is built from a list of measured and predicted phases of these elements, in the same method. Most of those were relaxed by a learned potential and then loosely by DFT, which in a few left the potential's cell as it was.", "In our tests the cohesive energies of 22 transition metals missed by 0.4 eV per atom on average, and a compound carries its elements' errors in proportion.", "The states at the Fermi level are averaged over about 0.1 eV.", "The formation energy is relative to fcc Sr (ferromagnetic in r²SCAN, unlike the real metal; the moments lower that metal by about 8 meV per Sr atom), fcc Pd (ferromagnetic in r²SCAN, unlike the real metal; the moments lower that metal by about 10 meV per Pd atom) and fcc Cu."], "structure": {"cell": {"a": 5.625, "c": 8.732}, "sites": [["Sr", "4f", "1/3", "2/3", 0.0632], ["Pd", "6h", 0.836, 0.672, 0.25], ["Cu", "2a", 0, 0, 0]], "relaxed_in": "r²SCAN", "before_relaxation": {"source": "a calculated one from the Alexandria database", "space_group": "P6_3/mmc", "cell": {"a": 5.691, "c": 8.815}, "sites": [["Sr", "4f", "1/3", "2/3", 0.0628], ["Pd", "6h", 0.8355, 0.671, 0.25], ["Cu", "2a", 0, 0, 0]]}}, "values": {"formation_energy_eV_per_atom": -0.513, "energy_above_hull_meV_per_atom": 24, "cohesive_energy_eV_per_atom": 3.81, "band_gap_eV": 0.0, "states_at_fermi_level_per_eV_per_atom": 0.36, "unenhanced_sommerfeld_coefficient_mJ_per_K2_per_mol_of_atoms": 0.84, "density_g_per_cm3": 7.74, "volume_Å3_per_atom": 19.94, "magnetic_order": "none", "dimensions_of_bonding": 3, "is_polar": false, "nearest_neighbours_Å": {"Pd–Cu": 2.71, "Sr–Pd": 3.19}, "neighbours": {"Sr": "9 Pd (3 at 3.19 and 6 at 3.25 Å), 4 Sr (1 at 3.26 and 3 at 3.43 Å) and 3 Cu at 3.29 Å", "Pd": "2 Cu at 2.71 Å, 4 Pd (2 at 2.77 and 2 at 2.86 Å) and 6 Sr (2 at 3.19 and 4 at 3.25 Å) [icosahedron]", "Cu": "6 Pd at 2.71 Å and 6 Sr at 3.29 Å [icosahedron]"}, "lowest_mixture_of_other_formulas": [{"formula": "Sr2Pd3", "space_group": "Cmce", "share_of_atoms": 0.833, "formation_energy_eV_per_atom": -0.644, "structure_is_from": "OQMD"}, {"formula": "Cu", "share_of_atoms": 0.167}], "energy_above_that_mixture_meV_per_atom": 24}, "notes_on_the_results": {"notes": ["Another structure of this formula, one built by analogy with a form of Ca₂Pd₃Cu, in space group R-3m, lies 24 meV per atom below the crystal. That structure has a formation energy of −0.538 eV per atom and 19.7 Å³ per atom, and is listed with 6 atoms in its primitive cell. On its own mesh of k-points, that structure's gap is zero in r²SCAN.", "The relaxed crystal is itself among the listed phases, one from Alexandria.", "No lower state came from starting with parallel spins."]}, "run_times": {"relaxation_and_ground_state": ["The learned potential PET-MAD, first guess at the structure, which DFT may not use (12 atoms): 13 s on 4 vCPUs (Intel Xeon).", "r²SCAN single point, 5 runs (12 atoms): from 11 s (48 k-points, spin-polarised) to 20 s (486 k-points) on 4 vCPUs (AMD EPYC), summing to 73 s.", "r²SCAN relaxation (12 atoms, 245 k-points, 4 steps): 7 s on 16 vCPUs (Intel Xeon).", "r²SCAN single point with band energies (12 atoms, 245 k-points, bands at 95 k-points): 10 s on 16 vCPUs (Intel Xeon).", "Together these used 10 vCPU-minutes."]}}